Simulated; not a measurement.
{"formula": "CaOs2O6", "space_group": "P-31m", "property": "orbital make-up of the electronic states", "method": {"name": "r²SCAN, with Löwdin's projections of the states", "program": "our DFT code", "known_error": "In our tests on 61 crystals, our DFT code and VASP agreed within 0.05 eV on a centre and 1 point on a share nine times in ten, but another choice of orbitals often changes a share by 10 to 60% of itself, and typically moves a centre by 0.1 eV, or by 0.3 for an early metal's d and 0.7 for a metal's p."}, "notes": ["Our DFT code projects the states on free atoms' orbitals, made orthogonal by Löwdin's method, and our own script averages over energy, so counts and shares are approximate.", "A shell's centre is the mean energy of the middle 80% of its filled states, over all its element's atoms, and its marks are the means around their 10% and 90% points. Its count includes its share of the bonds, so a formally empty shell has one too.", "What a shell has below the lowest energy that is counted, as in the 2s bands of N, O and F, is left out, so its count can be short.", "Energies are from the valence-band top, and states are counted down to −12 eV. A shell may have gaps between its marks, so its centre is a mean and needn't be a level. Weight in a distant band can pull a mark far out, and the centre too.", "The shares of the highest filled and the lowest empty state are means over any states that are degenerate with them. Those within 0.3 eV can differ, since a flatter band nearby can outweigh that state.", "The rest of the states lies in shells that aren't named, such as most elements' outer s, or in no orbital, as between the atoms. Most metals' empty p shells aren't projected on, so their neighbours' counts and shares take in part of that weight.", "The empty d shell of Ca is projected on for the shares, and not for the counts.", "The d shell of Ca is wide enough to take in part of the neighbours' states, so its weight in the filled states can be too high.", "These states are calculated without spin–orbit coupling, which would split Os 5d.", "The remaining notes are on the crystal's structure and ground state.", "With spin–orbit coupling a gap in r²SCAN is usually too narrow, so it needn't be nearer the real one than the gap without.", "The magnetic orders were compared without spin–orbit coupling, which is strong on Os, and can change which is lowest.", "r²SCAN can choose the wrong magnetic order, or give one to a crystal that really has none."], "caution": "The crystal's structure or ground state is in some doubt; see the notes after the results.", "values": {"filled_shells": {"Os 5d": {"electrons_per_atom": 5.3, "centre_eV": -4.29, "lower_mark_eV": -7.3, "upper_mark_eV": -0.3}, "O 2p": {"electrons_per_atom": 4.9, "centre_eV": -4.22, "lower_mark_eV": -7.0, "upper_mark_eV": -1.7}}, "shares_within_0.3_eV_of_the_valence_band_top_percent": {"Os 5d": 51, "O 2p": 46, "Ca 3d": 1, "the rest": 2}, "shares_within_0.3_eV_of_the_conduction_band_bottom_percent": {"Os 5d": 67, "O 2p": 28, "Ca 3d": 2, "the rest": 4}, "shares_of_the_highest_filled_state_percent": {"O 2p": 53, "Os 5d": 44, "Ca 3d": 1, "the rest": 2}, "shares_of_the_lowest_empty_state_percent": {"Os 5d": 68, "O 2p": 22, "Ca 3d": 5, "the rest": 5}}, "structure": {"cell": {"a": 5.237, "c": 4.88}, "sites": [["Ca", "1a", 0, 0, 0], ["Os", "2d", "1/3", "2/3", 0.5], ["O", "6k", 0.3692, 0, 0.2872]], "relaxed_in": "r²SCAN", "starting_structure": "a calculated one from the Open Quantum Materials Database"}, "ground_state": {"method": "r²SCAN", "program": "our DFT code", "energy_above_hull_meV_per_atom": 6, "magnetic_order": "antiferromagnetic"}, "notes_on_the_results": {"notes": ["The remaining notes are on the crystal's structure and ground state.", "Without a U, the gap in r²SCAN of a compound with moments on an open d shell can be several times too narrow."]}, "run_times": {"this_property": ["Our DFT code, r²SCAN single point with density of states, 2 runs (18 atoms, 108 k-points, 864-point k-mesh for the density of states, spin-polarised): 17 to 26 s each on 16 vCPUs.", "Of these, the runs added for the analysis of the shells (methods run: r²SCAN) used 4.5 vCPU-minutes.", "Of these, the runs added for the analysis of the band edges (methods run: r²SCAN) used 6.9 vCPU-minutes.", "A calculation may also rest on runs that weren't added for it."]}}